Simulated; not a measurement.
{"formula": "Pb3(XeF2)11(PF6)6", "space_group": "C2/m", "property": "Bader charges", "method": {"name": "r²SCAN+rVV10, with Bader's analysis of the density", "program": "our DFT code", "known_error": "In our tests on over 100 crystals, our DFT code's and VASP's mean charges of an element differed by 0.01 e in the median, and by about 0.3 e at most, in perchlorates, where our DFT code's match a calculation with all the electrons."}, "notes": ["Sites are numbered by element in the order of the structure's list, and are given only where an element's atoms differ by 0.05 e or more.", "A Bader charge is not an oxidation state: in a salt it's usually smaller, and in an alloy it also counts how the atoms share the space.", "Our own script averages the atoms' charges, and gives any maximum of the density on a bond between two like atoms of a non-metal or metalloid to those atoms.", "The values leave out spin–orbit coupling.", "The remaining notes are on the crystal's structure and ground state.", "Without spin–orbit coupling, the gap in r²SCAN+rVV10 of a halide of Tl or Pb is typically about 10% too narrow.", "With spin–orbit coupling a gap in r²SCAN+rVV10 is usually too narrow, so it needn't be nearer the real one than the gap without."], "caution": "The crystal's structure or ground state is in some doubt; see the notes after the results.", "values": {"mean_charges_e": {"Pb": 1.74, "P": 3.99, "Xe": 1.28, "F": -0.75}, "charges_of_unlike_sites_e": {"Xe1": 1.23, "Xe2": 1.29, "Xe3": 1.28, "Xe4": 1.29, "F1": -0.61, "F2": -0.82, "F3": -0.83, "F4": -0.82, "F5": -0.83, "F6": -0.82, "F7": -0.82, "F8": -0.83, "F9": -0.83, "F10": -0.82, "F11": -0.83, "F12": -0.62, "F13": -0.61, "F14": -0.62, "F15": -0.62, "F16": -0.82, "F17": -0.82, "F18": -0.82, "F19": -0.62, "F20": -0.83}, "mean_basin_volumes_Å3": {"Pb": 19.2, "P": 2.2, "Xe": 32.3, "F": 14.3}}, "structure": {"cell": {"a": 12.777, "b": 11.414, "c": 18.087, "beta": 106.41}, "sites": [["Pb", "2a", 0, 0, 0], ["Pb", "4i", 0.381, 0, 0.6404], ["P", "4i", 0.1577, 0, 0.4419], ["P", "4i", 0.2053, 0, 0.8005], ["P", "4i", 0.3388, 0, 0.1937], ["Xe", "2b", 0, 0.5, 0], ["Xe", "4e", 0.25, 0.25, 0], ["Xe", "8j", 0.0681, 0.2216, 0.1993], ["Xe", "8j", 0.1147, 0.2669, 0.6], ["F", "4g", 0, 0.3239, 0], ["F", "4i", 0.0344, 0, 0.3898], ["F", "4i", 0.1025, 0, 0.8351], ["F", "4i", 0.1214, 0, 0.5203], ["F", "4i", 0.2025, 0, 0.3673], ["F", "4i", 0.2257, 0, 0.2154], ["F", "4i", 0.2888, 0, 0.4967], ["F", "4i", 0.2775, 0, 0.1021], ["F", "4i", 0.3119, 0, 0.765], ["F", "4i", 0.4043, 0, 0.2869], ["F", "4i", 0.4565, 0, 0.176], ["F", "8j", 0.0194, 0.3722, 0.4281], ["F", "8j", 0.0435, 0.3048, 0.2907], ["F", "8j", 0.0932, 0.1393, 0.1064], ["F", "8j", 0.1306, 0.1314, 0.9612], ["F", "8j", 0.161, 0.359, 0.8061], ["F", "8j", 0.1498, 0.1003, 0.7402], ["F", "8j", 0.1611, 0.1414, 0.4436], ["F", "8j", 0.2486, 0.1659, 0.6261], ["F", "8j", 0.2338, 0.4007, 0.1386]], "relaxed_in": "r²SCAN+rVV10", "starting_structure": "a measured one from the Crystallography Open Database"}, "ground_state": {"method": "r²SCAN+rVV10", "program": "our DFT code", "energy_above_hull_meV_per_atom": 0, "magnetic_order": "none"}, "notes_on_the_results": {"notes": ["The remaining notes are on the crystal's structure and ground state.", "The crystal's relaxation moved far from the starting structure.", "Its volume ends 5% smaller than in the measured structure from which it began. The calculation leaves out thermal and zero-point expansion.", "The ground state's band edges weren't searched for again with spin–orbit coupling, so its gap with that may be too wide."]}, "run_times": {"this_property": ["Our DFT code, r²SCAN+rVV10 single point with Bader charges (78 atoms, 30 k-points): 2.3 min on 16 vCPUs (Intel Xeon)."]}}